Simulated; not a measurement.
{"formula": "RbCuTeSe3", "space_group": "P2_1/m", "property": "orbital make-up of the electronic states", "method": {"name": "r²SCAN+rVV10, with Löwdin's projections of the states", "program": "our DFT code", "known_error": "In our tests on 61 crystals, our DFT code and VASP agreed within 0.05 eV on a centre and 1 point on a share nine times in ten, but another choice of orbitals often changes a share by 10 to 60% of itself, and typically moves a centre by 0.1 eV, or by 0.3 for an early metal's d and 0.7 for a metal's p."}, "notes": ["Our DFT code projects the states on free atoms' orbitals, made orthogonal by Löwdin's method, and our own script averages over energy, so counts and shares are approximate.", "A shell's centre is the mean energy of the middle 80% of its filled states, over all its element's atoms, and its marks are the means around their 10% and 90% points. Its count includes its share of the bonds, so a formally empty shell has one too.", "Energies are from the Fermi level, and states are counted down to −12 eV, or −17 for Rb 4p, Te 5s, Te 5p and Se 4p. A shell may have gaps between its marks, so its centre is a mean and needn't be a level. Weight in a distant band can pull a mark far out, and the centre too.", "Densities of states are of both spins, and are converged to about 5%, except beside narrow peaks and in dips. Those at the Fermi level are averaged over about 0.1 eV, so beside a steep edge they take in its tail.", "The empty d shell of Rb isn't projected on, though those of Ca, Sr and Ba are. So the other atoms' figures take in part of that weight, and can read up to about a fifth higher than they would beside one of those three.", "The rest of the states lies in shells that aren't named, such as most elements' outer s, or in no orbital, as between the atoms. Most metals' empty p shells aren't projected on, so their neighbours' counts and shares take in part of that weight.", "These states are calculated without spin–orbit coupling, which would split Rb 4p, Se 4p and Te 5p.", "The remaining notes are on the crystal's structure and ground state.", "r²SCAN+rVV10 puts Cu's and Ag's filled d levels too high, so such a compound's gap is typically 0.6 to 1.1 eV too narrow, and can close."], "structure": {"cell": {"a": 9.311, "b": 4.056, "c": 9.432, "beta": 109.45}, "sites": [["Rb", "2e", 0.2033, 0.25, 0.2488], ["Cu", "2e", 0.0682, 0.25, 0.5758], ["Te", "2e", 0.6726, 0.25, 0.159], ["Se", "2e", 0.1228, 0.25, 0.8564], ["Se", "2e", 0.529, 0.25, 0.8244], ["Se", "2e", 0.7927, 0.25, 0.4612]], "relaxed_in": "r²SCAN+rVV10", "starting_structure": "a calculated one from the Alexandria database"}, "values": {"filled_shells": {"Rb 4p": {"electrons_per_atom": 6.0, "centre_eV": -11.83, "lower_mark_eV": -12.1, "upper_mark_eV": -11.7}, "Cu 3d": {"electrons_per_atom": 9.8, "centre_eV": -2.2, "lower_mark_eV": -3.7, "upper_mark_eV": -1.0}, "Te 5s": {"electrons_per_atom": 2.0, "centre_eV": -12.2, "lower_mark_eV": -15.5, "upper_mark_eV": -3.9}, "Te 5p": {"electrons_per_atom": 3.2, "centre_eV": null, "lower_mark_eV": null, "upper_mark_eV": -3.4}, "Se 4p": {"electrons_per_atom": 4.7, "centre_eV": -3.3, "lower_mark_eV": -5.9, "upper_mark_eV": -1.1}}, "states_at_the_fermi_level_per_eV_per_atom": 0.14, "mean_states_per_eV_per_atom_in_ranges_from_the_fermi_level": {"−1.5 to 0 eV": 0.52, "−0.3 to 0 eV": 0.14, "0 to 0.3 eV": 0.08, "0 to 1.5 eV": 0.42}, "shares_at_the_fermi_level_percent": {"Se 4p": 50, "Cu 3d": 31, "Te 5p": 12, "the rest": 6}, "states_at_the_fermi_level_per_eV_per_atom_of_its_element": {"Cu 3d": 0.26, "Te 5s": 0.001, "Te 5p": 0.099, "Se 4p": 0.14}}, "ground_state": {"method": "r²SCAN+rVV10", "program": "our DFT code", "energy_above_hull_meV_per_atom": 46, "magnetic_order": "none"}, "notes_on_the_results": {"notes": ["Part of Te 5p lies far down, among the s bands, which pull its lower mark down to −10.9 eV, and can pull its centre too, which comes out at −5.61 eV, so neither is given as a value.", "Within 1.5 eV of the Fermi level the density of states, per eV and atom and averaged over about 0.1 eV, is highest (1.19) at −1.05 eV. It stays above half of that from −1.38 to −0.83 eV. Within 1.5 eV of the Fermi level it is lowest (0.077) at +0.15 eV."]}, "run_times": {"this_property": ["Our DFT code, r²SCAN+rVV10 single point with density of states (12 atoms, 144 k-points, 1,024-point k-mesh for the density of states): 2.6 min on 16 vCPUs (Intel Xeon)."]}}